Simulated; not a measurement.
{"film": "amorphous SiOₓ with x = 1.5", "guest": "Tl", "method": "Plane-wave PAW DFT in our DFT code, at Γ, in fixed periodic cells with one added atom of the guest. Many starts were proposed by a learned potential, and r²SCAN found every structure here, with a cutoff of 330 eV, coarse grids and a held total spin. Energies are single points at those structures, with a free spin and the program's search for lower electronic states, in r²SCAN, r²SCAN+rVV10 and PBEsol at 570 eV, and in HSE06 and DD-PBE0 at 510 eV. (The cutoffs are smooth, and the program's warnings quote their upper ends, 10% higher.) Another method may prefer another site, spin or path than r²SCAN's. DD-PBE0 is PBE0 with 1/ε∞ of exact exchange, here 0.39. A full shell with a wide gap was tested for a magnetic state only in r²SCAN. There is no spin–orbit coupling, and no thermal or zero-point term. A cell's highest filled and lowest empty Kohn–Sham levels are given where they lie at the guest, shifted for its images, which can put them outside the gap.", "cells": "The film is modelled by 5 periodic cells, with no surface, which were chosen from 12 for a low energy and a wide gap. Each was built from chosen groups, with no dangling bond, by Wooten, Winer and Weaire's bond switching on our own rough springs, at a chosen 2.2 g/cm³, so its chemistry is assumed, and a deposited film has more defects. The learned potential PET-MAD-S 1.6 then relaxed each, with or without a brief anneal, and kept whichever of 60 or more local disturbances lowered it, and r²SCAN+rVV10 relaxed it to zero stress. This record uses 2 of them.", "check_against_measurements": "We found no measured energy of solution or charge level to check these against. Ten ions' bonds in silica, two silicate glasses and As₂Se₃ were a mean of 3.7% from those in X-ray absorption, and mostly too long, which missed our mark of 3%. The measured ions have compensating charges nearby, which these lack, and six are in a glass of another composition.", "known_errors": "Cells scatter by a median 0.14 eV, and in 10 trials another seed's first search moved the stablest energy by a mean of 0.15 eV (each about 6% of a typical one), and at worst by 0.65 eV. In cells four times as large, 9 energies at charge +1 moved by a mean of 0.02 eV (about 1%), 16 at +2 by 0.10 eV (2%), and 10 at higher charges by 0.25 eV (5%), and at worst by 0.53 eV. About a tenth of charged sites have a potential that is centred away from the guest, and can be further off. VASP's r²SCAN, at the same structures, differed from 21 energies of solution by a mean of 0.04 eV (1.5%). A search twice as hard found a site over 0.1 eV lower for 16 of 81 charges, and ended that much higher for 3. Real films have rarer and deeper sites, and other defects, than a few small cells do, and their density may differ.", "film_alone": {"atoms_in_a_cell": {"Si": 44, "O": 66}, "density_g_per_cm3": 2.22, "r²SCAN_permittivity_at_Γ_as_a_median_of_three_cells": {"static": 4.45, "optical": 2.58}, "gap_at_Γ_eV": {"r²SCAN": 3.25, "r²SCAN+rVV10": 3.2, "PBEsol": 2.83, "HSE06": 4.02, "DD-PBE0": 5.84}}, "definitions": "An energy of solution is that of moving one atom from its own crystal (hcp Tl, relaxed in each semilocal method on a dense mesh), or from the vacuum, to the lowest site found in a cell. Any electrons go to or from the middle of that method's gap. A real contact sets another Fermi level, and each eV higher adds the charge × 1 eV, so a negative energy needn't mean that the metal dissolves. A charge is the whole cell's, and needn't be the guest's oxidation state. Its images are corrected by Kumagai and Oba's scheme. Charges from 0 to +3 were tried. A learned potential relaxed over 100 starts in a cell, in its voids and its bonds, and at each charge r²SCAN relaxed the lowest few and some others. The guest replaces no atom, so a slow reaction with the film could end lower. A charge has values only if r²SCAN leaves no loose electron, hole or spin in the film in at least half of the cells, though the film's own bonds may take up or give a pair of electrons. A level under 0 or over the gap lies in a band. Two of the film's atoms count as bonded up to 0.33 Å over their covalent radii's sum, unless both are Si, Ge, B or P and they share two or more N, O or C neighbours. A bond is listed as broken or made only if their distance also changes by over 0.5 Å, and a metal's contacts with metals, Si or Ge aren't listed.", "stablest_charge_at_mid-gap": {"r²SCAN": "+1", "r²SCAN+rVV10": "+1", "PBEsol": "+1", "HSE06": "+1", "DD-PBE0": "+1"}, "its_mean_energy_of_solution_eV": {"from_its_crystal": {"r²SCAN": 0.62, "r²SCAN+rVV10": 0.51, "PBEsol": 0.84}, "from_the_free_atom": {"r²SCAN": -1.46, "r²SCAN+rVV10": -1.84, "PBEsol": -1.55, "HSE06": -1.24, "DD-PBE0": -1.28}}, "references'_moments_μB": {"the_free_atom": 1.0}, "mean_charge_levels_over_the_valence_edge_eV": {"r²SCAN": {"+3/+1": -0.83, "+1/0": 2.23}, "r²SCAN+rVV10": {"+3/+1": -0.82, "+1/0": 2.19}, "PBEsol": {"+3/+1": -0.95, "+1/0": 1.98}, "HSE06": {"+3/+1": -0.38, "+1/0": 2.79}, "DD-PBE0": {"+3/+1": 0.56, "+1/0": 3.82}}, "methods_agree_on": {"the_stablest_charge": true, "the_sign_from_its_crystal": true, "the_sign_from_the_free_atom": true}, "by_charge": {"0": {"mean_from_its_crystal_eV": {"r²SCAN": 1.23, "r²SCAN+rVV10": 1.11, "PBEsol": 1.4}, "mean_from_the_free_atom_eV": {"r²SCAN": -0.85, "r²SCAN+rVV10": -1.24, "PBEsol": -0.99, "HSE06": -0.46, "DD-PBE0": -0.37}, "r²SCAN_lowest_sites": {"cell 1": {"from_its_crystal_eV": 1.18, "the_same_in_VASP_6.6.1_eV": 1.17, "film's_bonds_changed": "none", "neighbours_Å": "none (the nearest is O at 2.86)", "cell's_moment_μB": 1.0, "guest's_Hirshfeld_moment_μB": 0.38, "atoms_within_3.6_Å_of_the_guest_xyz": "O -1.77 -1.78 -1.38; O -1.89 1.91 -1.53; O 3.04 0.64 -0.65; O 1.91 -2.38 1.36; Si -1.46 -1.09 -2.86; Si -1.29 1.21 -2.92; O 2.38 2.23 1.23; O 0.28 2.14 2.84"}, "cell 2": {"from_its_crystal_eV": 1.29, "film's_bonds_changed": "none", "neighbours_Å": "none (the nearest is O at 2.81)", "cell's_moment_μB": 1.0, "guest's_Hirshfeld_moment_μB": 0.36, "atoms_within_3.6_Å_of_the_guest_xyz": "O 2.62 -0.84 -0.58; O -2.14 0.13 2.06; O 0.94 2.76 1.02; Si 2.83 -1.45 0.99; O 1.50 -0.87 -2.95; O -2.84 -1.88 0.35; O -1.82 2.10 -2.01; Si -2.42 -1.51 1.91; Si 2.22 0.12 2.63; O 1.70 2.62 -1.47; O -3.35 0.10 -1.19"}}}, "+1": {"mean_from_its_crystal_eV": {"r²SCAN": 0.62, "r²SCAN+rVV10": 0.51, "PBEsol": 0.84}, "mean_from_the_free_atom_eV": {"r²SCAN": -1.46, "r²SCAN+rVV10": -1.84, "PBEsol": -1.55, "HSE06": -1.24, "DD-PBE0": -1.28}, "r²SCAN_lowest_sites": {"cell 1": {"from_its_crystal_eV": 0.52, "the_same_in_VASP_6.6.1_eV": 0.52, "charge_correction_in_that_eV": 0.35, "film's_bonds_changed": "none", "neighbours_Å": "none (the nearest is O at 2.84)", "cell's_moment_μB": 0, "atoms_within_3.6_Å_of_the_guest_xyz": "O 1.37 1.45 -2.01; O -0.60 2.66 -0.77; O -1.08 -1.47 -2.25; O -0.13 -2.96 1.01; O -1.44 -1.29 2.54; O 1.10 -1.35 2.72; O 2.90 -0.51 -1.44; O -2.76 0.48 -1.80; O 1.81 -2.72 -0.69; Si -0.19 -2.31 2.50; Si 0.48 2.83 -2.02; O 3.12 -1.29 1.10; Si -2.69 -1.11 -2.09"}, "cell 2": {"from_its_crystal_eV": 0.72, "charge_correction_in_that_eV": 0.37, "film's_bonds_changed": "none", "neighbours_Å": "none (the nearest is O at 2.80)", "cell's_moment_μB": 0, "atoms_within_3.6_Å_of_the_guest_xyz": "O 1.19 -2.53 -0.07; O 2.11 1.84 -1.07; O -0.31 2.29 -1.91; O -3.09 0.38 -0.23; O -2.14 0.89 2.22; O 2.34 -1.58 1.99; O -0.25 -2.65 -2.22"}}}, "+3": {"mean_from_its_crystal_eV": {"r²SCAN": 5.52, "r²SCAN+rVV10": 5.35, "PBEsol": 5.57}, "mean_from_the_free_atom_eV": {"r²SCAN": 3.44, "r²SCAN+rVV10": 3.0, "PBEsol": 3.18, "HSE06": 3.54, "DD-PBE0": 3.45}, "r²SCAN_lowest_sites": {"cell 1": {"from_its_crystal_eV": 5.9, "the_same_in_VASP_6.6.1_eV": 5.99, "charge_correction_in_that_eV": 2.9, "film's_bonds_changed": {"broken": {"Si–Si": 1}, "made": {"Si–O": 1}}, "neighbours_Å": "none (the nearest is O at 2.75)", "cell's_moment_μB": 0, "atoms_within_3.6_Å_of_the_guest_xyz": "O 1.51 2.01 -1.11; O -2.89 -0.62 -0.75; O 0.22 -1.47 -2.71; O 0.01 -2.73 1.45; O -1.04 -2.89 -0.96; O -2.92 0.96 1.27; O 1.92 -2.63 -1.11; O 2.61 1.92 1.21"}, "cell 2": {"from_its_crystal_eV": 5.14, "charge_correction_in_that_eV": 2.12, "film's_bonds_changed": {"broken": {"Si–Si": 1}, "made": {"Si–O": 1}}, "neighbours_Å": "none (the nearest is O at 2.82)", "cell's_moment_μB": 0, "atoms_within_3.6_Å_of_the_guest_xyz": "O 0.42 1.11 2.56; O 1.40 -2.50 0.04; O -1.71 0.97 -2.11; O 2.20 -0.77 -1.77; O -3.19 -0.53 -0.60; O -1.08 -3.17 0.55; O 0.46 0.17 -3.44; Si 0.17 -3.48 -0.42; Si 2.66 -2.09 -0.94; Si -3.14 0.93 -1.31; O 2.87 1.18 1.71; O -2.02 2.01 2.20"}}}}, "charges_with_no_value": {"+2": "In r²SCAN a hole lies in the film, or in a new bond between its anions, in most or all of the cells."}, "run_times": ["relaxations with a learned potential, and not DFT, 16 runs (111 atoms): 4 to 18 s each on one shared H100.", "relaxations at each charge, in r²SCAN at the searches' cutoff, in our DFT code, 2 runs (111 atoms): 66 to 75 s each on one H100.", "single points in r²SCAN, then r²SCAN+rVV10, then PBEsol, with the search for lower states, in our DFT code, 8 runs (110 to 111 atoms): 56 to 246 s each on 8 vCPUs (AMD EPYC, AMD EPYC 9755).", "single points in HSE06, then DD-PBE0, with the search for lower states, in our DFT code, 2 runs (110 atoms): 13 to 14 s each on one H200.", "relaxations of the film with the guest taken out, in r²SCAN at the searches' cutoff, in our DFT code, 2 runs (110 atoms): 218 to 319 s each on 4 vCPUs (AMD EPYC 9755).", "single points in r²SCAN, with the search for lower states, in our DFT code (110 atoms): 83 s on 8 vCPUs (AMD EPYC 9755).", "single points in HSE06, then DD-PBE0, with the search for lower states, in our DFT code, 6 runs (111 atoms): 14 to 27 s each on one H100.", "the free atom in r²SCAN, in our DFT code (1 atoms): 1,729 s on 8 vCPUs (Intel Xeon).", "the free atom in r²SCAN+rVV10, in our DFT code (1 atoms): 663 s on 8 vCPUs (AMD EPYC).", "the free atom in PBEsol, in our DFT code (1 atoms): 1,357 s on 8 vCPUs (Intel Xeon).", "the free atom in HSE06, in our DFT code (1 atoms): 475 s on 8 vCPUs (Intel Xeon).", "the free atom in DD-PBE0, in our DFT code (1 atoms): 414 s on 8 vCPUs (AMD EPYC 9755).", "the guest's own crystal, relaxed in r²SCAN, in our DFT code (2 atoms): 27 s on 8 vCPUs (AMD EPYC).", "the guest's own crystal, relaxed in r²SCAN+rVV10, in our DFT code (2 atoms): 35 s on 8 vCPUs (Intel Xeon).", "the guest's own crystal, relaxed in PBEsol, in our DFT code (2 atoms): 21 s on 8 vCPUs (Intel Xeon)."]}